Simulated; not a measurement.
{"formula": "TlWAsO6", "space_group": "Ima2", "property": "refractive index and optical absorption", "method": {"name": "r²SCAN by independent particles, moved to HSE06's gap, without excitons, local fields, phonons or spin–orbit coupling", "program": "dft", "known_error": "In our tests on 54 crystals with direct gaps over 1.2 eV, it missed the refractive index measured below the gap by 3% on average, while Abbe numbers were about a quarter too high, and absorption near the edge was often only half the measured."}, "notes": ["If p, d or f levels of Tl and W form a band edge, spin–orbit coupling mixes them, which can brighten a weak or forbidden transition, though not one that parity forbids, and can shrink the spread between polarisations.", "The onsets share the error of HSE06's gap. In our tests on 25 oxides of early transition metals to which it gave 2 to 4 eV, HSE06 missed the measured gap, mostly an edge of absorption, by 0.4 eV on average, and was usually too wide.", "Coordinates of k are in the reciprocal axes of the conventional cell.", "The remaining notes are on the crystal's structure and ground state.", "The gap in r²SCAN is typically 20 to 30% too narrow, by our tests."], "values": {"refractive_index_at_long_wavelengths": 2.18, "electronic_permittivity": 4.74, "refractive_index_at_589_nm": 2.26, "refractive_index_at_589_nm_by_polarisation": {"along a": 2.25, "along b": 2.28, "along c": 2.23}, "birefringence_at_long_wavelengths": 0.031, "birefringence_at_589_nm": 0.047, "abbe_number": 21, "onset_of_direct_absorption_at_1_per_μm_eV": 4.07, "onset_above_band_gap_eV": 0.39, "onset_of_direct_absorption_at_10_per_μm_eV": 4.28, "direct_absorption_at_589_nm_per_μm": 0, "efficiency_of_an_ideal_solar_cell_0.5_μm_thick_by_direct_absorption_percent": 0.0}, "structure": {"cell": {"a": 6.784, "b": 9.746, "c": 7.344}, "sites": [["Tl", "4b", 0.25, 0.145, 0], ["W", "4b", 0.25, 0.7371, 0.2088], ["As", "4a", 0, 0, 0.4287], ["O", "4b", 0.25, 0.0667, 0.4248], ["O", "4b", 0.25, 0.6717, 0.435], ["O", "8c", 0.0537, 0.6248, 0.1068], ["O", "8c", 0.0537, 0.6271, 0.7525]], "relaxed_in": "r²SCAN", "starting_structure": "a guess, made by putting other elements into another crystal's structure, and relaxing or resizing it with learned potentials"}, "ground_state": {"method": "r²SCAN", "program": "dft", "energy_above_hull_meV_per_atom": 9, "magnetic_order": "none"}, "notes_on_the_results": {"notes": ["Every transition is moved up by 0.97 eV, which makes the least direct gap 4.05 eV, as in HSE06. The band gap in HSE06 is 3.68 eV, and without phonons nothing is absorbed between the two.", "The transition across r²SCAN's least direct gap, at the zone-boundary point k = (0.5, 0.5, 0), is weak: its Kane energy 2|p|²/m is 0.32 eV, as a mean over polarisations (0.00 along a, 0.00 along b and 0.96 along c). The first transition at that point whose mean Kane energy is 1 eV or more lies 0.55 eV higher.", "Some polarisation reaches 1 per μm at 4.05 eV, and at 4.21 eV all of them do, a spread of 0.17 eV. By axis, it is first reached at 4.21 eV along a, 4.15 eV along b and 4.05 eV along c.", "Up to 11 eV, the mean ε₂, smoothed by 0.1 eV, has peaks of 5.9 at 5.7 eV and 5.1 at 7.3 eV."]}, "run_times": {"this_property": ["HSE06 single point with band energies (18 atoms, 45 k-points, bands at 7 k-points): 38 s on 16 vCPUs (Intel Xeon).", "r²SCAN single point with independent-particle optics (18 atoms, 4×4×4 k-mesh, 141 bands, k·p interpolation between the k-points): 2.0 min on 4 vCPUs (Intel Xeon).", "r²SCAN single point with independent-particle optics (18 atoms, 4×4×4 k-mesh, 1 k-point for the optics, 39 empty bands): 36 s on 4 vCPUs (Intel Xeon).", "Together these used 21 vCPU-minutes."]}}